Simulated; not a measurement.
{"formula": "Ag2ZnSiSe4", "space_group": "I-4", "property": "point defect", "of": {"defect": "interstitial H"}, "method": {"name": "HSE06 supercell at one k-point, with the atoms held where r²SCAN left them after a search in PBEsol, and corrected for its size", "program": "VASP 6.6.1, with our DFT code for the band gap and the permittivities, and pydefect 0.10.1 for the correction", "known_error": "Hydrogen's levels were 0.09 eV from measured ones on average in eight semiconductors."}, "notes": ["Charges from +1 to −1 were calculated, in a supercell of 48 atoms whose images lie 10.9 Å apart. There, at one mean-value k-point, away from Γ, VASP relaxed eleven defect structures with PBEsol, and then, with r²SCAN, the best at each charge that the defect held. A relaxation stops, often at its first step in the second functional, once it is predicted to gain under 4 meV more in the first or 8 meV in the second, and that gain is counted. One that runs out of steps may have up to 50 meV left. The size correction (after Kumagai and Oba) uses a static permittivity of 9.5 to 10.0 by axis.", "Only its likeliest places were calculated, so a lower one may have been missed. Only the nearest neighbours are listed, so longer bonds may be left out.", "The remaining notes are on the crystal's structure and ground state.", "r²SCAN puts Cu's and Ag's filled d levels too high, so such a compound's gap is typically 0.6 to 1.1 eV too narrow, and can close."], "values": {"host_band_gap_eV": 1.97, "stable_charges": [1, -1], "transition_levels": [{"charges": "+1/-1", "above_valence_band_eV": 1.39, "below_conduction_band_eV": 0.58}]}, "structure": {"cell": {"a": 5.981, "c": 10.79}, "sites": [["Ag", "2a", 0, 0, 0], ["Ag", "2c", 0, 0.5, 0.25], ["Zn", "2b", 0, 0, 0.5], ["Si", "2d", 0, 0.5, 0.75], ["Se", "8g", 0.2096, 0.2645, 0.6295]], "relaxed_in": "r²SCAN", "starting_structure": "a calculated one, made by putting other elements into a structure from the Materials Project or the Crystallography Open Database and relaxing it with the learned potential PET-OMat"}, "ground_state": {"method": "r²SCAN", "program": "our DFT code", "energy_above_hull_meV_per_atom": 6, "magnetic_order": "none"}, "notes_on_the_results": {"notes": ["VASP then ran HSE06 on three of the defect's structures and on the perfect cell, with the atoms held. Those are the states that were stable in r²SCAN or might become so, and the hybrid hasn't tested any other charge. The valence-band top is the perfect cell's highest level, moved by r²SCAN's step from its k-point to the true top, and the gap of 2.0 eV is HSE06's by our DFT code.", "As the Fermi level rises through the gap, the defect's charge goes from +1 to −1. (+1/−1) lies 1.39 eV above the valence-band top and 0.58 eV below the conduction-band bottom. It takes more than one electron at once (negative U), and there the charge 0 lies 0.56 eV higher by a hydrogen-like estimate.", "Counting from the valence-band top, the study from r²SCAN's energies, in the same gap, has (+1/−1) at 1.27 eV.", "At a charge of +1, it has 1 Se at 1.53 Å. At a charge of −1, it has 1 Si at 1.48 Å, and one Si atom has moved 0.7 Å towards it."]}, "run_times": {"this_property": ["Our DFT code, r²SCAN single point (8 atoms, 4×4×4 k-mesh): 10 s on 4 vCPUs (AMD EPYC).", "Our DFT code, HSE06 single point with band energies (8 atoms, 75 k-points, bands at 2 k-points): 57 s on 16 vCPUs (AMD EPYC).", "Our DFT code, r²SCAN single point with band energies (8 atoms, 5×5×5 k-mesh, bands at 4 k-points): 11 s on 4 vCPUs (AMD EPYC).", "Our DFT code, r²SCAN DFPT Γ-point phonons, permittivity and Born charges with their ground state (8 atoms, 128 k-points, further k-points of its own for the field's response): 70 s on 16 vCPUs (AMD EPYC).", "pydefect, finite-size charge corrections, 17 runs: 2 to 3 s each on 4 vCPUs, summing to 37 s.", "Its runs, timed or not, include those on the perfect crystal, and the semilocal search for the defect's structures."]}}